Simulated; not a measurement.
{"formula": "Rb4V3F10", "space_group": "I4/mmm", "property": "refractive index and optical absorption", "method": {"name": "r²SCAN+U by independent particles, moved to HSE06's gap, without excitons, local fields, phonons or spin–orbit coupling", "program": "dft", "known_error": "We have no test on magnets, and in our tests on 54 other crystals with direct gaps over 1.2 eV, it missed the refractive index measured below the gap by 3% on average."}, "notes": ["In a magnet one shift for all transitions is crude, and those within an ion's own shell, which colour many such crystals, are missing.", "The onsets share the error of HSE06's gap. In our tests on 44 magnetic insulators of 3d metals, HSE06 missed the measured gap, mostly an edge of absorption, by 0.7 eV on average, and was usually too wide.", "The remaining notes are on the crystal's structure and ground state.", "In our tests on five chlorides and bromides, the gap in r²SCAN with a U was up to 1.5 eV too narrow. We have tested no fluoride, whose gap may be several eV too narrow.", "r²SCAN+U can choose the wrong magnetic order, or give one to a crystal that really has none."], "values": {"refractive_index_at_long_wavelengths": 1.52, "electronic_permittivity": 2.31, "refractive_index_at_589_nm": 1.53, "birefringence_at_long_wavelengths": 0.002, "birefringence_at_589_nm": 0.002, "abbe_number": 71, "onset_of_direct_absorption_at_1_per_μm_eV": 5.54, "onset_above_band_gap_eV": 1.92, "onset_of_direct_absorption_at_10_per_μm_eV": 5.81, "direct_absorption_at_589_nm_per_μm": 0, "efficiency_of_an_ideal_solar_cell_0.5_μm_thick_by_direct_absorption_percent": 0.0}, "structure": {"cell": {"a": 4.185, "c": 30.558}, "sites": [["Rb", "4e", 0, 0, 0.2969], ["Rb", "4e", 0, 0, 0.4317], ["V", "2a", 0, 0, 0], ["V", "4e", 0, 0, 0.1375], ["F", "4c", 0, 0.5, 0], ["F", "4e", 0, 0, 0.0686], ["F", "4e", 0, 0, 0.2054], ["F", "8g", 0, 0.5, 0.1371]], "relaxed_in": "r²SCAN+U (U = 1 eV on V)", "starting_structure": "a calculated one from the Alexandria database"}, "ground_state": {"method": "r²SCAN+U", "program": "dft", "energy_above_hull_meV_per_atom": 0, "magnetic_order": "antiferromagnetic"}, "notes_on_the_results": {"notes": ["Every transition is moved up by 0.88 eV, which makes the least direct gap 3.63 eV, as in HSE06. That is also its band gap, to within 0.02 eV.", "The transition across r²SCAN+U's least direct gap is forbidden or nearly so: its Kane energy 2|p|²/m is under 0.01 eV. No transition at that point up to 3.0 eV higher has a mean Kane energy of 1 eV.", "Direct absorption that is under 1 per μm, but can still matter in a thick piece, begins at the least direct gap of 3.63 eV.", "The polarisations' onsets lie close together: their spread, from where one reaches 1 per μm to where all do, is 0.05 eV.", "Up to 11 eV, the mean ε₂, smoothed by 0.1 eV, has peaks of 1.0 at 5.9 eV and 1.6 at 10.3 eV."]}, "run_times": {"this_property": ["HSE06 single point with band energies (34 atoms, 20 k-points, bands at 6 k-points, spin-polarised): 64 s on 32 vCPUs (Intel Xeon).", "r²SCAN+U single point with independent-particle optics (34 atoms, 80 k-points, 40-point k-mesh for the optics, 285 bands, k·p interpolation between the k-points, spin-polarised): 2.3 min on 16 vCPUs (Intel Xeon).", "r²SCAN+U single point with independent-particle optics (34 atoms, 80 k-points, 1 k-point for the optics, 86 empty bands, spin-polarised): 2.2 min on 16 vCPUs (Intel Xeon).", "Together these used 1.8 vCPU-hours."]}}